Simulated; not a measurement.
{"formula": "CoCr2Se4", "space_group": "Fd-3m", "property": "electric field gradients and quadrupole couplings", "method": {"name": "r²SCAN", "program": "dft", "known_error": "In our tests on 74 crystals, none a known magnet or with a U, 83 quadrupole couplings lay typically 10% from the measured ones, but small ones can be far off, and in four salts with nearly degenerate d orbitals Fe's Mössbauer splittings were mostly 1.6 to 3 times too large."}, "notes": ["The gradients are for atoms at rest. Vzz is the tensor's principal value of largest size. A coupling is the size of eQVzz/h, for the isotope's tabulated quadrupole moment Q (Stone, IAEA, INDC(NDS)-0833, 2021).", "The gradients are those of the magnetic state, whose order, uneven filling of the orbitals or slight distortion can give a site a gradient or an asymmetry that the structure's symmetry forbids. Where it makes a site's atoms differ, the largest is given. An NQR line leaves out the hyperfine field of that order, which would split it.", "The remaining notes are on the crystal's structure and ground state.", "r²SCAN's large moments can open a gap in a chalcogenide or pnictide of Fe, Co or Ni that is really a metal, as FeSe is, though a real gap may also be over twice as wide.", "r²SCAN can choose the wrong magnetic order, or give one to a crystal that really has none."], "structure": {"origin_choice": 2, "cell": {"a": 10.451}, "sites": [["Co", "8a", 0.125, 0.125, 0.125], ["Cr", "16d", 0.5, 0.5, 0.5], ["Se", "32e", 0.2581, 0.2581, 0.2581]], "relaxed_in": "r²SCAN", "starting_structure": "a calculated one from the Alexandria database"}, "values": {"sites": {"Co": {"Vzz_1e21_V_per_m2": 0.0}, "Cr": {"Vzz_1e21_V_per_m2": -0.73, "asymmetry": 0.0, "Vzz_axis": "along ⟨111⟩", "isotope": "53Cr", "quadrupole_coupling_size_MHz": 2.66, "highest_NQR_line_MHz": 1.33}, "Se": {"Vzz_1e21_V_per_m2": 3.88, "asymmetry": 0.0}}}, "ground_state": {"method": "r²SCAN", "program": "dft", "energy_above_hull_meV_per_atom": 0, "magnetic_order": "ferrimagnetic"}, "notes_on_the_results": {"notes": ["Among the atoms of Cr, Vzz lies along 4 different directions.", "By Löwdin's projections, Cr's d orbitals hold 4.74 electrons, and dxy + dx²−y² − (dxz + dyz)/2 − dz² is −0.04, with z along the axis of Vzz. These counts move charge from anions to cations, so they compare only between sites with like neighbours, and to about 0.03 electron. A positive imbalance makes Vzz more positive, but uneven p orbitals, which aren't counted, often outweigh it."]}, "run_times": {"this_property": ["r²SCAN single point with electric field gradients (14 atoms, 5×5×5 k-mesh, spin-polarised): 35 s on 4 vCPUs (Intel Xeon).", "r²SCAN single point (14 atoms, 5×5×5 k-mesh, spin-polarised): 42 s on 4 vCPUs (Intel Xeon).", "Together these used 5.1 vCPU-minutes."]}}